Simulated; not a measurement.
{"formula": "Sc3Cu2", "space_group": "P4/mmm", "property": "magnetic moments under pressure", "method": {"name": "r²SCAN, from cells of slightly less and more volume with the shape and atoms relaxed, at 0 K", "program": "our DFT code", "known_error": "In our tests of r²SCAN on three strongly magnetic metals, the net moment's fall with pressure was within 12% of the measured one in two of them, but three times too small in YFe₂, and in 29 crystals whose d ln m/d ln V was 1 or more, another meta-GGA found no magnetic order in half, and typically differed by a factor of two in the rest."}, "notes": ["The remaining notes are on the crystal's structure and ground state.", "r²SCAN can give a metal moments that are too large, or that the real one lacks, and can choose the wrong order."], "structure": {"cell": {"a": 3.241, "c": 17.744}, "sites": [["Sc", "1a", 0, 0, 0], ["Sc", "1d", 0.5, 0.5, 0.5], ["Sc", "2g", 0, 0, 0.1825], ["Sc", "2g", 0, 0, 0.3644], ["Cu", "2h", 0.5, 0.5, 0.09], ["Cu", "2h", 0.5, 0.5, 0.275]], "relaxed_in": "r²SCAN", "starting_structure": "a calculated one from the Alexandria database"}, "values": {"log_moment_slope_with_log_volume": -0.61, "hydrostatic_bulk_modulus_GPa": 81.5}, "ground_state": {"method": "r²SCAN", "program": "our DFT code", "energy_above_hull_meV_per_atom": 33, "magnetic_order": "antiferromagnetic"}, "repeats": [{"of": "a calculation under pressure", "report": ["This is VASP's calculation of the response to pressure, in r²SCAN, after the crystal was relaxed again.", "Under pressure: with 2% less and more volume (steps of 0.02 in ln V), and the shape and atoms relaxed, in the same magnetic order, the pressure changes by +1.72 and −1.57 GPa, which is a bulk modulus of 82.1 GPa.", "The integral of the spin density's size, which is 0.21 μB per atom, changes by +1.12% when squeezed and by −1.16% when stretched, so d ln m/d ln V is −0.57.", "To allow for noise, this repeat takes a kink 1.5 times as large as a first run would. It may leave a strained cell's shape less fully relaxed."], "run_times": {"this_calculation": ["The learned potential PET-OMat, finite-difference Hessian to precondition DFT's relaxation, 4 runs (20 atoms): 10 to 11 s each on 4 vCPUs (AMD EPYC), summing to 43 s."]}}], "notes_on_the_results": {"notes": ["With 2% less and more volume (steps of 0.02 in ln V), and the shape and atoms relaxed, in the same magnetic order, the pressure changes by +1.69 and −1.57 GPa, which is a bulk modulus of 81.5 GPa. Each 1% of volume changes a by 0.33% and c by 0.34%.", "The integral of the spin density's size, which is 0.21 μB per atom, changes by +1.24% when squeezed and by −1.21% when stretched, so d ln m/d ln V is −0.61."]}, "run_times": {"this_property": ["Our DFT code, r²SCAN relaxation in a fixed cell, 5 runs (20 atoms, 242 k-points, spin-polarised): from 75 s (2 steps) to 2.1 min (1 step) on 16 vCPUs (AMD EPYC), summing to 8.4 min."]}}